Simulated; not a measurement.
{"formula": "Ta4WMn", "space_group": "P4/mmm", "property": "Bader charges", "method": {"name": "r²SCAN, with Bader's analysis of the density", "program": "our DFT code", "known_error": "In our tests on over 100 crystals, our DFT code's and VASP's mean charges of an element differed by 0.01 e in the median, and by about 0.3 e at most, in perchlorates, where our DFT code's match a calculation with all the electrons."}, "notes": ["A Bader charge is not an oxidation state: in a salt it's usually smaller, and in an alloy it also counts how the atoms share the space.", "Our own script averages the atoms' charges, and gives any maximum of the density on a bond between two like atoms of a non-metal or metalloid to those atoms.", "Electrons between the atoms, as in an electride, count as an atom's unless the density has a maximum there.", "The values leave out spin–orbit coupling."], "structure": {"cell": {"a": 3.166, "c": 9.799}, "sites": [["Ta", "2g", 0, 0, 0.3485], ["Ta", "2h", 0.5, 0.5, 0.1645], ["W", "1a", 0, 0, 0], ["Mn", "1d", 0.5, 0.5, 0.5]], "relaxed_in": "r²SCAN", "starting_structure": "a calculated one from the Alexandria database"}, "values": {"mean_charges_e": {"Ta": 0.36, "W": -0.76, "Mn": -0.68}, "mean_basin_volumes_Å3": {"Ta": 16.3, "W": 18.6, "Mn": 14.6}}, "ground_state": {"method": "r²SCAN", "program": "our DFT code", "energy_above_hull_meV_per_atom": 29, "magnetic_order": "none"}, "run_times": {"this_property": ["Our DFT code, r²SCAN single point with Bader charges (6 atoms, 864 k-points): 32 s on 4 vCPUs (AMD EPYC)."]}}